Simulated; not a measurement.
{"formula": "Ba3InP3", "space_group": "Cmce", "property": "electric field gradients and quadrupole couplings", "method": {"name": "r²SCAN+rVV10", "program": "dft", "known_error": "In our tests on 74 crystals, 83 quadrupole couplings of various elements lay typically 10% from the measured ones, and within 25% four times in five, though small ones can be far off."}, "notes": ["The gradients are for atoms at rest. Vzz is the tensor's principal value of largest size. A coupling is the size of eQVzz/h, for the isotope's tabulated quadrupole moment Q (Stone, IAEA, INDC(NDS)-0833, 2021). A site's number counts its element's sites in the structure's order.", "Spin–orbit coupling is left out, which can move the gradients at and beside In. In our tests it moved some heavy elements' by next to nothing, and Bi's in Bi₂Se₃ by over half."], "caution": "Some of these results are doubtful; see the notes after them.", "values": {"sites": {"Ba1": {"Vzz_1e21_V_per_m2": 7.35, "asymmetry": 0.0, "isotope": "137Ba", "quadrupole_coupling_size_MHz": 41.9, "highest_NQR_line_MHz": 21.0}, "Ba2": {"Vzz_1e21_V_per_m2": -4.86, "asymmetry": 0.63, "isotope": "137Ba", "quadrupole_coupling_size_MHz": 27.7, "highest_NQR_line_MHz": 14.7}, "In": {"Vzz_1e21_V_per_m2": 4.46, "asymmetry": 0.93, "Vzz_axis": "at 87° to its shortest bond (to P)", "isotope": "115In", "quadrupole_coupling_size_MHz": 83.2, "highest_NQR_line_MHz": 12.8}, "P1": {"Vzz_1e21_V_per_m2": -5.55, "asymmetry": 0.38}, "P2": {"Vzz_1e21_V_per_m2": 6.19, "asymmetry": 0.25}}}, "structure": {"cell": {"a": 19.836, "b": 6.886, "c": 13.158}, "sites": [["Ba", "8f", 0, 0.1681, 0.152], ["Ba", "16g", 0.1771, 0.1801, 0.8686], ["In", "8d", 0.4136, 0, 0], ["P", "8f", 0, 0.2128, 0.3998], ["P", "16g", 0.1593, 0.2054, 0.6215]], "relaxed_in": "r²SCAN+rVV10", "starting_structure": "a guess, made by putting other elements into another crystal's structure, and relaxing or resizing it with learned potentials"}, "ground_state": {"method": "r²SCAN+rVV10", "program": "dft", "energy_above_hull_meV_per_atom": 27, "magnetic_order": "none"}, "notes_on_the_results": {"notes": ["By Löwdin's projections, In's p orbital along the axis of Vzz holds 0.61 electrons, and the two across it 0.62 each on average. These counts move charge from anions to cations, so they compare only between sites with like neighbours, and to about 0.03 electron. In our tests an imbalance of under 0.2 electron followed the gradient poorly.", "Where the asymmetry is near 1, Vzz's sign and axis say little.", "The remaining notes are on the crystal's structure and ground state.", "The crystal lies 27 meV per atom above another structure of this formula, one built by analogy with a form of Ba₃InAs₃, in space group Pnma.", "At its size, the gap in r²SCAN+rVV10 is typically 20 to 40% too narrow, by our tests, and can be under half the real one."]}, "run_times": {"this_property": ["r²SCAN+rVV10 single point with electric field gradients (28 atoms, 48 k-points): 28 s on 16 vCPUs (Intel Xeon).", "r²SCAN+rVV10 single point (28 atoms, 48 k-points): 53 s on 16 vCPUs (Intel Xeon).", "Together these used 22 vCPU-minutes."]}}